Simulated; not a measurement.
{"formula": "Ni3Si", "space_group": "Pm-3m", "property": "the elastic constants, and the bulk, shear and Young's moduli", "method": {"name": "small strains, starting from the crystal as relaxed in r²SCAN", "program": "VASP 6.6.1", "run_in": "r²SCAN", "as_run": ["VASP strained the relaxed crystal, in r²SCAN."], "in_general": "The cell is strained slightly along each independent direction, its atoms are relaxed, and the elastic constants are read from the stresses, in the ground state's own method and magnetic order. The moduli are Hill's means for a dense polycrystal at 0 K. They say how a perfect crystal gives at first, and nothing of when it yields or breaks. Our DFT code, VASP or ABINIT gives the forces and stresses, and our own scripts fit the constants to them. Outside our DFT code they also relax the atoms, and they correct VASP's stress for its cutoff."}, "notes": ["VASP strained the relaxed crystal, in r²SCAN."], "structure": {"cell": {"a": 3.462}, "sites": [["Ni", "3c", 0, 0.5, 0.5], ["Si", "1a", 0, 0, 0]], "relaxed_in": "r²SCAN", "starting_structure": "a calculated one from the Materials Project"}, "values": {"bulk_modulus_in_GPa": 244, "shear_modulus_in_GPa": 119, "Young's_modulus_in_GPa": 306}, "notes_on_the_results": {"notes": ["Elastic constants in GPa (atoms relaxed under strains of about 2%): C₁₁ = 353, C₁₂ = 189, C₄₄ = 152.", "A polycrystal, by Hill's mean: bulk modulus 244 GPa, shear modulus 119 GPa, Young's modulus 306 GPa, Poisson's ratio 0.29."]}, "run_times": {"this_calculation": ["The learned potential PET-OMat, finite-difference Hessian to precondition DFT's relaxation, 2 runs (4 atoms): 1 s each on 4 vCPUs (AMD EPYC).", "VASP, r²SCAN relaxation in a fixed cell for the elastic constants, 2 runs (4 atoms, 21×21×21 k-mesh, 1 step): 3.3 to 8.0 min each on 32 vCPUs.", "Together these used 6.0 vCPU-hours."]}}